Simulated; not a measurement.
{"formula": "Co2Al2Si", "space_group": "P-3m1", "property": "plasma frequency and Fermi velocity", "method": {"name": "r²SCAN", "program": "The DFT code and BoltzTraP2 26.3.1", "known_error": "In our tests on 28 metals, its plasma frequencies missed the measured ones by 13% in the median and were mostly too high, most of all in the magnets Fe and FeSn, at 1.7 and 2.6 times the measured."}, "notes": ["BoltzTraP2 interpolated the bands from 394 irreducible k-points. The sums over the Fermi surface are at 300 K, without spin–orbit coupling. The plasma frequency is Drude's, unscreened. All electrons are taken to have one mean free path λ, which isn't calculated. Correlations that make electrons heavier are left out.", "The remaining notes are on the crystal's structure and ground state.", "r²SCAN puts the magnetic metals Cr, Fe and Co too low in energy beside many of their compounds, so one that has been made can seem unstable, most of all where that element is among its competing phases."], "values": {"plasma_frequency_eV": 5.0, "rms_fermi_velocity_1e5_m_per_s": 4.52, "resistivity_times_mean_free_path_1e-16_ohm_m2": 9.86, "lowest_plasma_frequency_eV": 4.12, "highest_plasma_frequency_eV": 5.38, "resistivity_times_mean_free_path_along_best_axis_1e-16_ohm_m2": 8.55, "resistivity_times_mean_free_path_along_worst_axis_1e-16_ohm_m2": 14.2}, "structure": {"cell": {"a": 3.86, "c": 4.907}, "sites": [["Co", "2d", "1/3", "2/3", 0.1381], ["Al", "2d", "1/3", "2/3", 0.6444], ["Si", "1a", 0, 0, 0]], "relaxed_in": "r²SCAN", "starting_structure": "a calculated one from the Alexandria database"}, "ground_state": {"method": "r²SCAN", "program": "dft", "energy_above_hull_meV_per_atom": 31, "magnetic_order": "none"}, "notes_on_the_results": {"notes": ["The plasma frequency is 5.38 eV in the ab plane and 4.12 along c, with a root mean square of 5.00.", "The resistivity times λ is 8.55 × 10⁻¹⁶ Ω m² in the ab plane and 14.2 along c, with a harmonic mean of 9.86."]}, "run_times": {"this_property": ["r²SCAN single point with band energies, 3 runs (5 atoms, 800 k-points): from 8 s (bands at 131 k-points) to 9 s (bands at 320 k-points) on 4 vCPUs (AMD EPYC), summing to 26 s.", "BoltzTraP2, band interpolation and Boltzmann transport, 2 runs (5 atoms, 3 bands): 8 s (394 irreducible k-points) and 9 s (131 irreducible k-points) on 4 vCPUs (Intel Xeon).", "Together these used 2.9 vCPU-minutes."]}}